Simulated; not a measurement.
{"formula": "Mg3Ta2O8", "space_group": "Cmce", "property": "vacancy", "of": {"defect": "O vacancy", "site": ["O", "16g", 0.2421, 0.116, 0.4913], "charge": 0}, "method": {"name": "r²SCAN supercell, relaxed in a fixed cell", "program": "dft", "known_error": "In 25 pure metals the vacancy's energy was 0.3 eV from the measured one on average and up to 1.1 eV off, and O's in twelve oxides 0.8 eV and up to 1.9; no alloy or metallic compound was checked, and of magnetic compounds only two oxides, whose O vacancies were 0.3 and 0.9 eV too high."}, "notes": ["It is in a supercell of 78 atoms that repeats every 10.5 Å.", "In the compound the chemical potential of O is at most its element's, and wherever it is lower, the vacancy costs less by as much.", "Only the neutral defect was calculated, though in a crystal with a gap a charged one may cost less.", "An element's sites are numbered in the order in which the structure lists them.", "The values leave out spin–orbit coupling.", "The remaining notes are on the crystal's structure and ground state.", "In a wide-gap oxide of Ti, V, Nb, Ta, Mo or W, the gap in r²SCAN is typically 0 to 15% below the measured edge of absorption, by our tests."], "caution": "The crystal's structure or ground state is in some doubt; see the notes after the results.", "structure": {"cell": {"a": 6.126, "b": 11.873, "c": 8.571}, "sites": [["Mg", "4a", 0, 0, 0], ["Mg", "8e", 0.25, 0.1309, 0.25], ["Ta", "8f", 0, 0.1246, 0.6175], ["O", "8f", 0, 0.0003, 0.2428], ["O", "8f", 0, 0.2431, 0.232], ["O", "16g", 0.2421, 0.116, 0.4913]], "relaxed_in": "r²SCAN", "starting_structure": "a guess, made by putting other elements into another crystal's structure, and relaxing or resizing it with learned potentials"}, "values": {"formation_energy_with_its_atom_put_in_its_element_eV": 6.28, "the_same_with_no_atom_moved_eV": 6.68, "element_as": "O₂ molecules", "change_of_net_moment_muB": 0.0}, "ground_state": {"method": "r²SCAN", "program": "dft", "energy_above_hull_meV_per_atom": 77, "magnetic_order": "none"}, "notes_on_the_results": {"notes": ["Of the sites that DFT relaxed, the cheapest is O3.", "Relaxing moves the nearest atoms: 1 Ta by 0.48 Å outwards; 2 Mg by 0.22 Å outwards on average. The only distance that shortens by 0.4 Å or more, to under 3.6 Å, is Ta–Ta, from 3.81 to 3.13 Å.", "The crystal's gap in r²SCAN is 5.38 eV, and the vacancy leaves 2.0 electrons in it, about 2.6 eV above the valence band.", "A learned potential (PET-OMat) gave DFT its first guesses. It also pushed the atoms around this vacancy to look for other minima, and the lowest that it reached in that way led DFT to the same energy as another starting structure. From the undistorted crystal, DFT reached the same energy. Also relaxed: O2, 0.38 eV higher (its largest move is Ta's 0.12 Å and its highest filled level lies about 2.7 eV above the valence band); O1, 0.60 eV higher (its largest move is Ta's 0.13 Å and its highest filled level lies about 2.6 eV above the valence band).", "The remaining notes are on the crystal's structure and ground state.", "Another structure of this formula, one built by analogy with a form of Zn₃Ta₂O₈, in space group C2/c, lies 20 meV per atom below the crystal."]}, "run_times": {"this_property": ["The learned potential PET-OMat, relaxations of a supercell with a vacancy (77 atoms, 3 defect positions): 99 s on 16 vCPUs (AMD EPYC).", "r²SCAN relaxation in a fixed cell, 6 runs (6 k-points): from 22 s (77 atoms, 6 steps) to 42 s (77 atoms, 10 steps) on 16 vCPUs (AMD EPYC), summing to 3.0 min.", "r²SCAN single point, 15 runs: from 13 s (77 atoms, 6 k-points) to 50 s (77 atoms, 24 k-points) on 16 vCPUs, summing to 6.5 min.", "r²SCAN single point (26 atoms, 18 k-points): 8 s on 4 vCPUs (AMD EPYC).", "Together these used 3.0 vCPU-hours.", "Its runs, timed or not, include those on the perfect crystal, but not any shared ones behind its element's energy."]}}